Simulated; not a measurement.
{"formula": "HfGa2", "space_group": "I4_1/amd", "property": "a calculation that gave no result", "of": {"calculation": "the Boltzmann equation for a metal", "settings": {"spin-orbit": true, "functional": "PBEsol"}}, "method": {"name": "An attempt at harmonic phonons and their coupling to the electrons by linear response in PBEsol, with spin–orbit coupling, and then at the Boltzmann equation", "program": "dft"}, "structure": {"origin_choice": 2, "cell": {"a": 4.032, "c": 25.369}, "sites": [["Hf", "8e", 0, 0.25, 0.2997], ["Ga", "8e", 0, 0.25, 0.1242], ["Ga", "8e", 0, 0.25, 0.7865]], "relaxed_in": "r²SCAN", "starting_structure": "a measured one from the Crystallography Open Database"}, "ground_state": {"method": "r²SCAN", "program": "dft", "energy_above_hull_meV_per_atom": 0, "magnetic_order": "none"}, "notes_on_the_results": {"notes": ["It was stopped before it finished."]}, "run_times": {"this_calculation": ["PBEsol single point, 2 runs (12 atoms): 11 s (49 k-points) and 23 s (576 k-points) on 4 vCPUs (Intel Xeon).", "PBEsol relaxation (12 atoms, 243 k-points, 5 steps): 33 s on 4 vCPUs (Intel Xeon).", "PBEsol+SOC DFPT electron–phonon coupling with its ground state, Boltzmann resistivity and Eliashberg equations, out of memory (12 atoms, 243 k-points, 9-point q-mesh): 9.3 h on 60 vCPUs (Intel Xeon).", "PBEsol+SOC DFPT electron–phonon coupling with its ground state, Boltzmann resistivity and Eliashberg equations, unfinished (12 atoms, 243 k-points, 9-point q-mesh): 20 h on 60 vCPUs (Intel Xeon).", "Together these used 1761 vCPU-hours."]}}